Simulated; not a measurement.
{"material": "amorphous Si₃₉Al₃₇B₂₄ oxynitride with 50% N", "family": "silicate glasses and oxynitrides", "design": {"base": "B", "second": "Al", "second_percent": 37, "third": "Si", "third_percent": 39, "fourth": null, "fourth_percent": 0, "nitrogen": 50}, "nominal_atomic_percent": {"Al": 15.7, "B": 10.19, "N": 28.78, "O": 28.78, "Si": 16.55}, "method": "One cell of this glass, which learned potentials quenched from the melt and DFT then relaxed. One cell's values scatter about the glass's. Springs kept the hot anions from pairing. So fast a quench leaves more disorder than a real glass has, and the composition may really crystallise or unmix. VASP then calculated the cells in r²SCAN+rVV10 at one k-point, without spin. A cell counts as relaxed if no force is over 0.15 eV/Å. A learned potential proposes how the ions follow a strain or a field, and directions in which it slides are pinned. That can leave one cell's modulus a fifth too high. The moduli are Voigt's averages, an upper bound. Neighbours are counted within 1.32 times the cation's usual distance to its three nearest anions, and their means are over the cations. The mean bond length averages each kind of bond's median. The formation energy is from the elements' crystals and molecules, whose runs had their own cutoff and k-meshes, with no correction. The electrons' responses are plain r²SCAN's. The spectrum is of independent electrons on a finer mesh, with the empty bands raised by HSE06's shift. Tauc's line is fitted where α is 30,000 to 200,000 per cm, and no gap is given where it ends well below the cells' lowest transitions. The index is at 633 nm, from ε∞ in a finite field, with that spectrum's dispersion.", "check_against_measurements": {"summary": "Against measurements on dense films and bulk glasses of oxides and oxynitrides, this method's mean error, and its root-mean-square error in a change, were: density 1% low and 5% (45 cases); Young's modulus 18% low and 21% (29 cases); index 1% high and 3% (34 cases); dielectric constant κ 3% low and 37% (76 cases); Tauc gap 13% low and 23% (31 cases, and 1 with no value). Over amorphous materials of all sorts, they were 1% high and 2% for 50 bond lengths, and 1% high and 13% for 53 coordination numbers. No formation energy or thermal conductivity was compared.", "properties": {"density": {"bar": "met", "least_change_taken_as_resolved": "12%"}, "Young's modulus": {"bar": "missed, with an error in a change of 21% (23% among films), against a bar of 11% and 64% for predicting no change", "least_change_taken_as_resolved": "26%"}, "refractive index": {"bar": "missed, with an error in a change of 4.1% among films, against a bar of 3.5% and 19% for predicting no change", "least_change_taken_as_resolved": "7%"}, "dielectric constant κ": {"bar": "missed, with an error in a change of 37% (45% among films), against a bar of 15% and 90% for predicting no change", "least_change_taken_as_resolved": "57%"}, "Tauc gap": {"bar": "missed, with an error in a change of 23%, against a bar of 9% and 39% for predicting no change", "least_change_taken_as_resolved": "26%"}, "mean bond length": {"bar": "missed, with an error in a change of 2.7% among films, against a bar of 2% and 22% for predicting no change", "least_change_taken_as_resolved": "4%"}, "mean coordination number": {"bar": "missed, with an error in a change of 13% (15% among films), against a bar of 10% and 69% for predicting no change", "least_change_taken_as_resolved": "17%"}}}, "atoms_in_the_cell": {"Al": 16, "B": 11, "N": 29, "O": 29, "Si": 16}, "density_g_per_cm3": 2.742, "youngs_modulus_gpa": 151.093, "mean_coordination": 3.884, "mean_bond_length_angstrom": 1.703, "formation_energy_ev_per_atom": -1.952, "static_dielectric_constant": 7.249, "refractive_index": 1.794, "tauc_gap_ev": 4.819, "bulk_modulus_gpa": 112.886, "shear_modulus_gpa": 59.163, "electronic_dielectric_constant": 3.148, "hse06_gap_between_levels_at_gamma_ev": 3.98, "failures": [], "structure_from_the_learned_potential": {"cubic_cell_side_angstrom": 10.447, "positions_angstrom": {"Al": [[7.041, 7.681, 5.327], [3.8, 7.404, 6.064], [7.654, 6.534, 10.098], [9.806, 3.409, 5.742], [9.325, 1.19, 1.466], [6.153, 1.396, 9.298], [2.369, 7.241, 3.612], [4.595, 4.57, 10.157], [9.054, 8.643, 0.668], [1.214, 1.312, 6.235], [8.781, 9.921, 6.662], [8.908, 6.687, 3.009], [4.365, 10.051, 7.35], [4.912, 2.994, 7.546], [1.255, 1.614, 3.505], [2.492, 2.313, 0.544]], "B": [[9.397, 5.986, 5.388], [6.957, 3.569, 5.76], [3.58, 1.9, 2.52], [1.846, 7.5, 0.885], [7.213, 9.779, 0.277], [1.289, 9.672, 4.894], [3.944, 6.374, 1.77], [3.741, 0.563, 4.678], [4.729, 2.861, 4.413], [2.487, 3.79, 8.327], [6.44, 8.06, 7.573]], "N": [[6.037, 0.114, 0.076], [3.84, 7.915, 4.383], [4.714, 0.032, 5.554], [5.675, 3.201, 9.4], [8.499, 10.343, 0.591], [2.233, 0.386, 4.714], [5.657, 7.022, 6.425], [2.772, 3.739, 9.801], [1.043, 8.811, 1.037], [8.54, 6.81, 4.815], [1.36, 4.682, 8.211], [2.334, 2.798, 2.452], [0.411, 9.898, 6.145], [3.839, 4.949, 1.446], [5.386, 1.173, 7.67], [0.087, 0.488, 2.651], [6.771, 4.289, 7.158], [5.723, 2.743, 5.536], [10.293, 5.168, 5.96], [1.069, 9.154, 8.963], [8.126, 3.511, 4.917], [8.791, 2.919, 1.797], [5.193, 6.83, 2.325], [8.335, 4.624, 9.733], [3.923, 1.409, 1.265], [4.177, 1.672, 3.822], [1.564, 6.677, 10.143], [1.1, 8.594, 3.975], [2.829, 7.278, 1.81]], "O": [[3.033, 8.77, 7.087], [6.777, 4.477, 2.778], [7.659, 8.526, 6.795], [3.19, 3.223, 7.33], [9.422, 7.419, 9.868], [7.278, 8.372, 0.194], [9.203, 0.108, 8.231], [2.271, 0.644, 7.532], [1.453, 0.998, 0.053], [9.474, 8.247, 2.377], [4.244, 4.064, 4.018], [9.78, 2.252, 9.98], [7.774, 2.181, 8.534], [7.857, 6.43, 1.597], [3.426, 9.681, 10.319], [7.601, 0.586, 5.916], [0.612, 2.447, 4.952], [10.153, 2.315, 7.224], [2.465, 6.269, 6.235], [6.925, 6.837, 8.438], [0.342, 4.424, 0.484], [9.451, 5.031, 3.127], [6.082, 5.583, 0.215], [4.635, 5.376, 8.434], [2.07, 5.468, 3.563], [5.583, 8.971, 8.056], [6.533, 8.497, 3.926], [4.763, 9.501, 2.26], [0.358, 7.076, 7.632]], "Si": [[1.793, 9.889, 10.344], [1.613, 9.58, 7.435], [6.352, 5.737, 1.828], [4.581, 10.331, 0.898], [9.337, 3.692, 0.327], [5.918, 5.804, 7.567], [0.461, 7.569, 9.165], [6.038, 1.011, 6.04], [5.055, 8.26, 3.287], [9.347, 1.655, 8.518], [8.287, 3.899, 3.152], [7.219, 3.744, 8.822], [0.392, 9.259, 2.595], [1.121, 5.792, 6.945], [3.037, 4.388, 2.881], [1.493, 4.982, 9.92]]}}, "structure_relaxed_by_dft": {"cubic_cell_side_angstrom": 10.423, "positions_angstrom": {"Al": [[7.023, 7.666, 5.323], [3.788, 7.373, 6.042], [7.629, 6.536, 10.081], [9.788, 3.38, 5.754], [9.321, 1.201, 1.427], [6.144, 1.4, 9.277], [2.344, 7.228, 3.612], [4.583, 4.55, 10.138], [9.054, 8.624, 0.655], [1.266, 1.318, 6.234], [8.777, 9.91, 6.648], [8.899, 6.682, 3.015], [4.312, 10.059, 7.34], [4.938, 2.999, 7.494], [1.24, 1.618, 3.502], [2.469, 2.301, 0.545]], "B": [[9.373, 5.962, 5.392], [6.934, 3.562, 5.733], [3.588, 1.894, 2.497], [1.833, 7.479, 0.879], [7.206, 9.76, 0.274], [1.292, 9.658, 4.885], [3.916, 6.37, 1.763], [3.75, 0.558, 4.645], [4.718, 2.853, 4.387], [2.491, 3.767, 8.297], [6.409, 8.065, 7.571]], "N": [[6.027, 0.113, 0.073], [3.824, 7.903, 4.369], [4.705, 0.024, 5.535], [5.668, 3.194, 9.391], [8.486, 10.322, 0.58], [2.234, 0.396, 4.693], [5.633, 7.004, 6.404], [2.776, 3.706, 9.773], [1.016, 8.791, 1.023], [8.528, 6.801, 4.821], [1.367, 4.665, 8.192], [2.319, 2.78, 2.444], [0.416, 9.891, 6.138], [3.77, 4.953, 1.423], [5.387, 1.175, 7.65], [0.081, 0.498, 2.647], [6.712, 4.279, 7.151], [5.705, 2.738, 5.513], [10.265, 5.136, 5.964], [1.06, 9.13, 8.937], [8.116, 3.499, 4.919], [8.768, 2.917, 1.804], [5.171, 6.816, 2.303], [8.329, 4.627, 9.707], [3.92, 1.415, 1.237], [4.206, 1.658, 3.779], [1.57, 6.658, 10.111], [1.083, 8.579, 3.973], [2.812, 7.286, 1.813]], "O": [[3.019, 8.714, 7.057], [6.757, 4.476, 2.8], [7.63, 8.528, 6.79], [3.202, 3.206, 7.295], [9.405, 7.389, 9.837], [7.272, 8.344, 0.192], [9.173, 0.094, 8.231], [2.349, 0.598, 7.51], [1.432, 0.997, 0.034], [9.447, 8.236, 2.375], [4.213, 4.057, 3.995], [9.741, 2.239, 9.99], [7.768, 2.188, 8.506], [7.852, 6.412, 1.599], [3.411, 9.663, 10.283], [7.602, 0.605, 5.898], [0.625, 2.445, 4.957], [10.165, 2.293, 7.236], [2.471, 6.221, 6.204], [6.9, 6.828, 8.428], [0.356, 4.405, 0.493], [9.438, 5.026, 3.122], [6.065, 5.56, 0.23], [4.604, 5.391, 8.449], [2.038, 5.461, 3.555], [5.527, 8.954, 8.044], [6.517, 8.467, 3.91], [4.73, 9.491, 2.258], [0.379, 7.072, 7.591]], "Si": [[1.78, 9.864, 10.313], [1.612, 9.526, 7.411], [6.35, 5.733, 1.837], [4.572, 10.308, 0.884], [9.311, 3.702, 0.345], [5.878, 5.805, 7.559], [0.464, 7.543, 9.133], [6.026, 1.001, 6.023], [5.036, 8.243, 3.274], [9.332, 1.64, 8.519], [8.273, 3.886, 3.16], [7.2, 3.746, 8.816], [0.384, 9.249, 2.592], [1.123, 5.764, 6.92], [2.997, 4.375, 2.866], [1.512, 4.958, 9.904]]}}, "run_times": ["melt and quench on the learned potential PET-MAD-S 1.6 (with VASP's single points, to correct its pressure), 6 runs (99 to 104 atoms): 5,905 to 7,288 s each on 4 vCPUs (AMD EPYC).", "r²SCAN+rVV10 relaxation in VASP, 6 runs (99 to 104 atoms): 185 to 1,720 s each on 16 vCPUs (AMD EPYC, Intel Xeon).", "r²SCAN response to a field in VASP, 4 runs (99 to 104 atoms): 699 to 1,099 s each on 16 vCPUs (AMD EPYC).", "r²SCAN response to a field in VASP (again, by damped steps, as the Born charges had missed their sum rule) (99 atoms): 950 s on 16 vCPUs (Intel Xeon).", "r²SCAN+rVV10 force constants in VASP, 4 runs (99 to 104 atoms): 367 to 497 s each on 16 vCPUs (AMD EPYC, Intel Xeon).", "r²SCAN+rVV10 elastic constants in VASP, 6 runs (99 to 104 atoms): 611 to 1,123 s each on 16 vCPUs (AMD EPYC, Intel Xeon).", "HSE06 levels in VASP, 4 runs (99 to 104 atoms): 87 to 286 s each on 16 vCPUs (AMD EPYC).", "r²SCAN optical spectrum in VASP, 4 runs (99 to 104 atoms): 322 to 475 s each on 16 vCPUs (AMD EPYC)."]}